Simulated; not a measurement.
{"formula": "Ba2Ir3SbO12", "space_group": "C2", "property": "refractive index and optical absorption", "method": {"name": "r²SCAN by independent particles, moved to HSE06's gap, without excitons, local fields, phonons or spin–orbit coupling", "program": "dft", "known_error": "In our test on PbTe, whose gap spin–orbit coupling nearly closes, this method falsely made it a solar cell of 28% efficiency."}, "notes": ["Spin–orbit coupling, which is left out, may change the gap and this spectrum.", "The onsets share the error of HSE06's gap. In our one test on a magnet of a 4d or 5d metal HSE06's gap was about 2 eV wider than the measured one, and in 44 magnetic insulators of 3d metals it missed by 0.7 eV on average.", "The remaining notes are on the crystal's structure and ground state.", "A non-collinear magnetic order, of which none was calculated, may be lower.", "The ground state's band edges weren't searched for again with spin–orbit coupling, so its gap with that may be too wide. The ground state's two gaps alone don't show whether spin–orbit coupling has inverted the bands.", "With spin–orbit coupling a gap in r²SCAN is usually too narrow, unless the bands are inverted, so it needn't be nearer the real one than the gap without.", "The magnetic orders were compared without spin–orbit coupling, which is strong on Ir, and can change which is lowest.", "r²SCAN can choose the wrong magnetic order, or give one to a crystal that really has none."], "caution": "Some of these results are doubtful; see the notes after them.", "values": {"refractive_index_at_long_wavelengths": 3.03, "electronic_permittivity": 9.17, "refractive_index_at_589_nm": 3.42, "refractive_index_at_589_nm_by_polarisation": {"nearly perpendicular to the ab plane": 2.47, "along b": 4.07, "at 4° from a": 3.6}, "birefringence_at_long_wavelengths": 0.796, "birefringence_at_589_nm": 1.592, "abbe_number": null, "onset_of_direct_absorption_at_1_per_μm_eV": 1.42, "onset_above_band_gap_eV": 0.12, "onset_of_direct_absorption_at_10_per_μm_eV": 1.54, "direct_absorption_at_589_nm_per_μm": 49, "efficiency_of_an_ideal_solar_cell_0.5_μm_thick_by_direct_absorption_percent": 29.9}, "structure": {"cell": {"a": 12.219, "b": 7.078, "c": 7.194, "beta": 125.01}, "sites": [["Ba", "4c", 0.1151, 0, 0.3612], ["Ir", "2a", 0, 0.4411, 0], ["Ir", "4c", 0.2482, 0.6871, 0.9985], ["Sb", "2b", 0, 0.4426, 0.5], ["O", "4c", 0.0837, 0.4238, 0.3291], ["O", "4c", 0.1171, 0.6477, 0.0585], ["O", "4c", 0.1181, 0.229, 0.0616], ["O", "4c", 0.1224, 0.2279, 0.6736], ["O", "4c", 0.1312, 0.6448, 0.6685], ["O", "4c", 0.1746, 0.9381, 0.9226]], "relaxed_in": "r²SCAN", "starting_structure": "a calculated one from the Alexandria database"}, "ground_state": {"method": "r²SCAN", "program": "dft", "energy_above_hull_meV_per_atom": 72, "magnetic_order": "antiferromagnetic"}, "notes_on_the_results": {"notes": ["Spin–orbit coupling takes much of r²SCAN's gap, so this spectrum, which lacks it, may be far from the real one.", "Every transition is moved up by 1.16 eV, which makes the least direct gap 1.37 eV, as in HSE06. The band gap in HSE06 is 1.30 eV, and without phonons nothing is absorbed between the two.", "The transition across r²SCAN's least direct gap is forbidden or nearly so: its Kane energy 2|p|²/m is under 0.01 eV. No transition at that point up to 3.0 eV higher has a mean Kane energy of 1 eV.", "The polarisations' onsets lie close together: their spread, from where one reaches 1 per μm to where all do, is 0.07 eV.", "Up to 8 eV, the mean ε₂, smoothed by 0.1 eV, has peaks of 15 at 2.1 eV and 5.0 at 7.5 eV.", "Light of 589 nm lies above the direct gap, so the index there is the real part of a complex one, which we haven't tested and which can change fast with the wavelength. The mean index doesn't rise from 656 nm to 486, where it is 3.94 and 1.61, so it has no Abbe number.", "Sunlight (AM1.5G) offers 35.8 mA/cm² above the band gap of 1.30 eV, of which a film 500 nm thick on a mirror, with no reflection at its front, absorbs 32.4 by direct transitions. With only the radiative loss of a perfect absorber with that gap, a film's efficiency would be 29.9%. That is as uncertain as the absorption near the edge.", "The shift exceeds the gap that it corrects, so the strength of the absorption near the edge is uncertain. Where that absorption is strong, the index is uncertain too, even at long wavelengths. In a magnet one shift for all transitions is crude, and those within an ion's own shell, which colour many such crystals, are missing. If p, d or f levels of Ir and Sb form a band edge, spin–orbit coupling mixes them, which can brighten a weak or forbidden transition, though not one that parity forbids.", "HSE06 can hold up moments and open a false gap in a compound of a 4d or 5d metal that is really a metal, as many ruthenates and molybdates are.", "The remaining notes are on the crystal's structure and ground state.", "The crystal's relaxation began in space group R-3m with 18 atoms in the primitive cell, and didn't keep that symmetry.", "Without a U, the gap in r²SCAN of a compound with moments on an open d shell can be several times too narrow.", "By the formula's charges, its Ir has four 5d electrons, and in an octahedron spin–orbit coupling usually leaves such an ion with no moment (J = 0). So the real crystal may well have no moments on Ir, and no order of them. In our tests K₂OsBr₆ and Ba₂YIrO₆ kept their moments even with the coupling, though both are really non-magnetic (Warzanowski et al., doi:10.1103/PhysRevB.108.125120, 2023; and Hammerath et al., arXiv:1707.06027, 2017)."]}, "run_times": {"this_property": ["HSE06 single point with band energies (36 atoms, 15 k-points, bands at 8 k-points, spin-polarised): 2.8 min on 16 vCPUs (Intel Xeon).", "r²SCAN single point with independent-particle optics (36 atoms, 81 k-points, 317 bands, k·p interpolation between the k-points, spin-polarised): 3.9 min on 16 vCPUs (Intel Xeon).", "r²SCAN single point with independent-particle optics (36 atoms, 81 k-points, 1 k-point for the optics, 92 empty bands, spin-polarised): 2.6 min on 16 vCPUs (Intel Xeon).", "Together these used 2.5 vCPU-hours."]}}